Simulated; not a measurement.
{"formula": "Ba2CuZrS5", "space_group": "Cmc2_1", "property": "plasma frequency and Fermi velocity", "method": {"name": "r²SCAN+rVV10", "program": "The DFT code and BoltzTraP2 26.3.1", "known_error": "In our tests on 28 metals, its plasma frequencies missed the measured ones by 13% in the median and were mostly too high, most of all in the magnets Fe and FeSn, at 1.7 and 2.6 times the measured."}, "notes": ["BoltzTraP2 interpolated the bands from 273 irreducible k-points. The sums over the Fermi surface are at 300 K, without spin–orbit coupling. The plasma frequency is Drude's, unscreened. All electrons are taken to have one mean free path λ, which isn't calculated. Correlations that make electrons heavier are left out."], "values": {"plasma_frequency_eV": 1.56, "rms_fermi_velocity_1e5_m_per_s": 2.34, "resistivity_times_mean_free_path_1e-16_ohm_m2": 50.0, "lowest_plasma_frequency_eV": 0.37, "highest_plasma_frequency_eV": 2.36, "resistivity_times_mean_free_path_along_best_axis_1e-16_ohm_m2": 23.2, "resistivity_times_mean_free_path_along_worst_axis_1e-16_ohm_m2": 721}, "structure": {"cell": {"a": 3.931, "b": 17.693, "c": 12.56}, "sites": [["Ba", "4a", 0, 0.1195, 0], ["Ba", "4a", 0, 0.1256, 0.3666], ["Cu", "4a", 0, 0.4434, 0.2564], ["Zr", "4a", 0, 0.1979, 0.6766], ["S", "4a", 0, 0.0476, 0.6688], ["S", "4a", 0, 0.3004, 0.0407], ["S", "4a", 0, 0.3073, 0.3157], ["S", "4a", 0, 0.3385, 0.6815], ["S", "4a", 0, 0.4992, 0.4151]], "relaxed_in": "r²SCAN+rVV10", "starting_structure": "a calculated one from the Alexandria database"}, "ground_state": {"method": "r²SCAN+rVV10", "program": "dft", "energy_above_hull_meV_per_atom": 67, "magnetic_order": "none"}, "notes_on_the_results": {"notes": ["The plasma frequency is 2.36 eV along a, 1.28 along c and 0.37 along b, with a root mean square of 1.56. On their own k-mesh, these sums have 0.41 states per eV and atom at the Fermi level.", "The resistivity times λ is 23.2 × 10⁻¹⁶ Ω m² along a, 64.3 along c and 721 along b, with a harmonic mean of 50.0."]}, "run_times": {"this_property": ["r²SCAN+rVV10 single point with band energies, 5 runs (18 atoms, 120 k-points): from 21 s (bands at 48 k-points) to 66 s (bands at 320 k-points) on 16 vCPUs (AMD EPYC), summing to 3.5 min.", "BoltzTraP2, band interpolation and Boltzmann transport, 3 runs (18 atoms, 6 bands): from 2 s (48 irreducible k-points) to 3 s (273 irreducible k-points) on 4 vCPUs (Intel Xeon), summing to 7 s.", "Together these used 57 vCPU-minutes."]}}